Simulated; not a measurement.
{"formula": "La2RhZnIn", "space_group": "P2_1/m", "property": "optical response and colour of a metal", "method": {"name": "r²SCAN", "program": "dft", "known_error": "In our tests on 21 metals, its reflectance near 633 nm missed the measured one by 4 percentage points in the median, but by 19 to 28 in copper, TiN and AuAl₂, and in an earlier test by 38 in VN."}, "notes": ["The spectrum is that of independent particles, without local fields or spin–orbit coupling. The free electrons' damping isn't calculated, but taken as 0.1 eV. The transitions between bands are smeared by 0.1 eV, and their lifetimes, which would smooth peaks and dips, are left out.", "A reflectance is a flat surface's at normal incidence, and the colour is that of its mirror reflection in daylight. They and ε are means over polarisations. The film is free-standing and has that mean ε, and the sunlight is AM1.5G. The sphere is far smaller than the wavelength, and a value for a range is a mean over photon energy.", "r²SCAN misplaces the f levels of La, so the transitions from or to them are unreliable.", "The lowest plasmon is taken as the first energy at which ε₁ rises through zero with an ε₂ under 2, or under 5 if that zero is sharp. The strongest peak of energy loss can lie far higher. Over 8 eV ε₁ often grazes zero, so the plasmon can be many eV wide, and another zero could have counted. Its energy hasn't been tested against measurement."], "structure": {"cell": {"a": 7.254, "b": 4.582, "c": 8.061, "beta": 107.26}, "sites": [["La", "2e", 0.143, 0.25, 0.3427], ["La", "2e", 0.2723, 0.25, 0.946], ["Rh", "2e", 0.8818, 0.25, 0.9117], ["Zn", "2e", 0.5552, 0.25, 0.6785], ["In", "2e", 0.6603, 0.25, 0.3493]], "relaxed_in": "r²SCAN", "starting_structure": "a calculated one from the Alexandria database"}, "values": {"unscreened_plasma_energy_of_free_electrons_eV": 2.75, "least_unscreened_plasma_energy_over_polarisations_eV": 2.4, "polarisation_of_plasmon_and_onset": "in the direction in which the crystal conducts best", "lowest_plasmon_eV": 11.6, "interband_onset_eV": null, "reflectance_percent": {"450 nm": 51, "550 nm": 53, "633 nm": 53, "650 nm": 53}, "permittivity_at_633_nm": {"ε1": -0.01, "ε2": 19}, "interband_ε2": {"0.5 eV": 64, "0.75 eV": 51, "1 eV": 38, "1.25 eV": 31, "1.5 eV": 23, "2 eV": 19, "3 eV": 12, "5 eV": 7.7}, "plasmonic_quality_−ε1/ε2_at_633_nm": 0.0, "colour_CIELAB": {"L*": 78, "a*": 0, "b*": 2, "C*": 2}, "sunlight_absorbed_by_an_opaque_piece_percent": 42, "daylight_through_a_10_nm_film_percent": 25, "width_of_hyperbolic_range_eV": 0.0, "absorption_of_a_small_sphere_in_water_um2_per_um3": {"400 to 700 nm": 17, "700 to 1350 nm": 5.4}, "mean_interband_ε2_from_800_to_2500_nm": 40}, "ground_state": {"method": "r²SCAN", "program": "dft", "energy_above_hull_meV_per_atom": 51, "magnetic_order": "none"}, "notes_on_the_results": {"notes": ["The free electrons' plasma energy is 2.75 eV (3.2 along b, 2.6 at 48° from a and 2.4 at 31° from c). The plasmon is given for light polarised in the direction in which the crystal conducts best. That polarisation's ε₁ first rises through zero at 3.71 eV, but with an ε₂ of 9.4 that is too damped to count as a plasmon. The lowest zero that is sharp, or has little loss, is the plasmon at 11.60 eV.", "For light polarised in the direction in which the crystal conducts best, the ε₂ of the transitions between bands is already over 1 at 0.3 eV, the lowest energy that is looked at, so no onset is given. A clear window, in which it stays under 1 just above the plasmon, is looked for only where the plasmon lies under 5 eV.", "At 633 nm, by axis, ε is −2.8 + 20i along b, −1.5 + 18i nearly perpendicular to the ab plane and 4.2 + 19i at 10° from a. Depending on the polarisation, the reflectance runs from 50 to 57%, a contrast of 7 points.", "The absorption of a small sphere of it in water has no strong, clear peak between 0.5 and 5 eV, but rises to 69 μm² per μm³ by 5 eV. The sphere's plasmon needs ε₁ near −3.5 and a small ε₂.", "From 0.3 eV, the lowest energy that is looked at, to 1.43 eV, ε₁ is negative for one polarisation and positive for another, and that is the widest of several such stretches. But to count as hyperbolic it has to be larger in size than ε₂ in both, and no such range is 0.05 eV wide. Within that stretch it comes nearest at 0.39 eV, where ε is −23 + 106i along b and 16 + 80i at 27° from c."]}, "run_times": {"this_property": ["r²SCAN single point with independent-particle optics (10 atoms, 240 k-points, 120-point k-mesh for the optics, 194 bands, k·p interpolation between the k-points): 60 s on 16 vCPUs (AMD EPYC)."]}}